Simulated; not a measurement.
{"formula": "Ir2B3", "space_group": "P6_3/mmc", "property": "phonon-limited electrical resistivity", "method": {"name": "An attempt at harmonic phonons and their coupling to the electrons by linear response in r²SCAN, without spin–orbit coupling", "program": "dft", "known_error": "In our tests, several metals that have been made had an imaginary phonon in PBEsol, and of the 48 that didn't, three had one in r²SCAN."}, "structure": {"cell": {"a": 3.111, "c": 12.115}, "sites": [["Ir", "4f", "1/3", "2/3", 0.6389], ["B", "2c", "1/3", "2/3", 0.25], ["B", "4f", "1/3", "2/3", 0.0392]], "relaxed_in": "r²SCAN", "starting_structure": "a calculated one from the Alexandria database"}, "values": {"resistivity_300K_microohm_cm": null}, "ground_state": {"method": "r²SCAN", "program": "dft", "energy_above_hull_meV_per_atom": 64, "magnetic_order": "none"}, "notes_on_the_results": {"notes": ["No value is given. In r²SCAN it has an imaginary harmonic phonon, of 0.9i meV at q = (0.25, 0.25, 0) in the reciprocal axes of the cell that is given, which is small enough to be an error of the meshes or the functional. In that phonon, B has 71% of the atoms' mean square displacement and Ir 29%. That displacement is 78% along c and 22% in the plane of a and b. Of the mean square motion between B and its nearest neighbours (Ir and B), 13% is along the bonds and the rest across them. The interpolated phonons have a larger imaginary one, of 2.2i meV, which may be a real instability or the interpolation's fault. There were 2 runs, in which the phonons' mesh, the k-points and the Fermi surface's mesh stood for supercells of the following widths. At 12, 36 and 97 Å, a calculated phonon was imaginary, at 1.9i meV. At 12, 48 and 97 Å, a calculated phonon was imaginary, at 0.9i meV. No larger mesh was tried, by our limits on a calculation's memory and time. Spin–orbit coupling is left out, which may matter with Ir."]}, "run_times": {"this_property": ["r²SCAN single point, 2 runs (10 atoms): 8 s (128 k-points) and 19 s (1,024 k-points) on 4 vCPUs (Intel Xeon).", "r²SCAN relaxation (10 atoms, 432 k-points, 4 steps): 12 s on 4 vCPUs (Intel Xeon).", "r²SCAN DFPT electron–phonon coupling with its ground state, Boltzmann resistivity and Eliashberg equations, completed despite an imaginary phonon, 2 runs (10 atoms, 16-point q-mesh, 8,192-point fine k- and q-mesh): 13 min (432 k-points) and 15 min (1,024 k-points) on 60 vCPUs.", "Together these used 28 vCPU-hours."]}}